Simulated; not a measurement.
{"formula": "C30H41KO6Si", "space_group": "R3m", "property": "relaxed structure and formation energy", "method": {"name": "r²SCAN+rVV10", "program": "dft", "known_error": "On molecular and organic crystals with hydrogen in our tests, none with a Hubbard U, it put 14 formation energies 0.1 eV per atom below their measured enthalpies, and made volumes 5% too small, on average. Its competing phases and elements may have used any of our builds. Put on one zero, their energies agreed within 0.13 meV per atom in nine of ten, but about one magnetic run in fifty ended in another state."}, "notes": ["A learned potential took the relaxation's first steps, and DFT finished it. No distortion of lower symmetry was looked for, except any that an order of spins or orbitals brings, so the crystal may be unstable against one.", "The hull is built from a list of measured and predicted phases of these elements, in the same method. Most of those were relaxed by a learned potential and then loosely by DFT, which in a few left the potential's cell as it was.", "The formation energy leaves out zero-point energy, which matters with so much hydrogen.", "The cohesive energy is relative to free atoms, and not to free molecules.", "An organic compound can lie far above the hull and still keep, since its bonds change only over high barriers.", "The groups are judged by their atoms' distances, and leave out bonds to metals.", "A label such as H1 counts that element's sites, in the structure's order.", "Our list of phases has no other structure of this formula, so none was compared.", "In a crystal of molecules, the gap in r²SCAN+rVV10 was typically 35 to 45% narrower than by G₀W₀ in our tests."], "values": {"formation_energy_eV_per_atom": -0.185, "energy_above_hull_meV_per_atom": 255, "cohesive_energy_eV_per_atom": 4.61, "band_gap_eV": 3.05, "gap_is_direct": false, "least_direct_gap_eV": 3.07, "density_g_per_cm3": 1.19, "volume_Å3_per_atom": 9.94, "magnetic_order": "none", "covalent_groups_of_non_metals_per_formula_unit": {"C18H17Si": 1, "C12H24O6": 1}, "dimensions_of_bonding": 0, "is_polar": true, "nearest_neighbours_Å": {"H–C": 1.08, "C–C": 1.39, "C–O": 1.42, "H–Si": 1.58, "K–H": 2.66}, "neighbours": {"K": "1 H at 2.66 Å and 6 O (3 at 2.78 and 3 at 2.80 Å)", "H1": "1 Si at 1.61 Å and 1 K at 2.66 Å", "H2": "1 Si at 1.58 Å", "H3, H4, H5, H6, H7, H8, H9, H10 and H11": "1 C at 1.08 to 1.10 Å", "Si": "2 H at 1.58 and 1.61 Å (180° apart) and 3 C at 1.94 Å [SiH₂C₃ trigonal bipyramid]", "C1": "2 C at 1.40 Å (117° apart) and 1 Si at 1.94 Å", "C2, C3, C4, C5 and C6": "1 H at 1.08 to 1.09 Å and 2 C at 1.39 to 1.40 Å (C–C–C 119 to 122°)", "C7 and C8": "2 H at 1.10 Å (108 to 109° apart), 1 O at 1.42 Å and 1 C at 1.50 Å (O–C–C 108 to 109°)", "O1 and O2": "2 C at 1.42 Å (112° apart) and 1 K at 2.78 to 2.80 Å"}, "lowest_mixture_of_other_formulas": [{"formula": "CH4", "space_group": "I-43m", "share_of_atoms": 0.538, "formation_energy_eV_per_atom": -0.258, "structure_is_from": "the Materials Project"}, {"formula": "C", "share_of_atoms": 0.272}, {"formula": "H2O", "space_group": "R-3", "share_of_atoms": 0.114, "formation_energy_eV_per_atom": -1.067, "structure_is_from": "the Materials Project"}, {"formula": "KHSiO3", "space_group": "Cmce", "share_of_atoms": 0.076, "formation_energy_eV_per_atom": -2.377, "structure_is_from": "the Materials Project"}], "energy_above_that_mixture_meV_per_atom": 255}, "structure": {"cell": {"a": 14.141, "c": 13.601}, "sites": [["K", "3a", 0, 0, 0.0002], ["H", "3a", 0, 0, 0.1959], ["H", "3a", 0, 0, 0.4301], ["H", "9b", 0.0848, 0.9152, 0.1541], ["H", "9b", 0.0891, 0.9109, 0.4679], ["H", "9b", 0.1854, 0.8146, 0.1476], ["H", "9b", 0.1905, 0.8095, 0.463], ["H", "9b", 0.2388, 0.7612, 0.3026], ["H", "18c", 0.0299, 0.4339, 0.2978], ["H", "18c", 0.0499, 0.2717, 0.8641], ["H", "18c", 0.0982, 0.3655, 0.9643], ["H", "18c", 0.1063, 0.3896, 0.7366], ["Si", "3a", 0, 0, 0.314], ["C", "9b", 0.0791, 0.9209, 0.3113], ["C", "9b", 0.1077, 0.8923, 0.2223], ["C", "9b", 0.1103, 0.8897, 0.3976], ["C", "9b", 0.1645, 0.8355, 0.2181], ["C", "9b", 0.1672, 0.8328, 0.3951], ["C", "9b", 0.1945, 0.8055, 0.3051], ["C", "18c", 0.0561, 0.2786, 0.9447], ["C", "18c", 0.1112, 0.3886, 0.656], ["O", "9b", 0.1139, 0.8861, 0.9807], ["O", "9b", 0.2223, 0.7777, 0.6257]], "relaxed_in": "r²SCAN+rVV10", "before_relaxation": {"source": "a measured one from the Crystallography Open Database", "space_group": "R3m", "cell": {"a": 14.241, "c": 13.901}, "sites": [["K", "3a", 0, 0, 0], ["H", "3a", 0, 0, 0.2034], ["H", "3a", 0, 0, 0.4264], ["H", "9b", 0.0885, 0.9115, 0.1636], ["H", "9b", 0.0911, 0.9089, 0.4536], ["H", "9b", 0.1829, 0.8171, 0.1603], ["H", "9b", 0.1858, 0.8142, 0.45], ["H", "9b", 0.2319, 0.7681, 0.3038], ["H", "18c", 0.0195, 0.4283, 0.3031], ["H", "18c", 0.0496, 0.271, 0.8747], ["H", "18c", 0.0941, 0.3544, 0.9634], ["H", "18c", 0.1094, 0.3941, 0.7272], ["Si", "3a", 0, 0, 0.3106], ["C", "9b", 0.0786, 0.9214, 0.3093], ["C", "9b", 0.1079, 0.8921, 0.2227], ["C", "9b", 0.1092, 0.8908, 0.3933], ["C", "9b", 0.1645, 0.8355, 0.2203], ["C", "9b", 0.166, 0.834, 0.3913], ["C", "9b", 0.1934, 0.8066, 0.3049], ["C", "18c", 0.0553, 0.2767, 0.9456], ["C", "18c", 0.1122, 0.391, 0.6561], ["O", "9b", 0.1127, 0.8873, 0.9807], ["O", "9b", 0.2224, 0.7776, 0.6245]]}}, "measured": ["Measured at 100 K: a = 14.241 Å and c = 13.901 Å (Prince et al., Dalton Transactions, 2008; COD 7003171). The relaxed volume is 3.5% smaller. In the measured cell, the relaxed fractional coordinates put every atom but H within 0.06 Å of its measured place, and every H within 0.21 Å. A measured place of H is often rough, above all where it was found with X-rays, which hardly see H and put it too near the atom that it is bonded to."], "notes_on_the_results": {"notes": ["The strongest bonds, judged by their lengths, form separate KH₄₁SiC₃₀O₆ groups, and the shortest contact between those is H–H at 2.26 Å. Between atoms other than H it is C–O at 3.41 Å.", "The formation energy is relative to bcc K, H₂ molecules, diamond Si, graphite and O₂ molecules.", "No moments survive from a start with parallel spins.", "The band gap is indirect, from the zone-boundary point k = (0, 1, 0.5) to the zone-boundary point k = (0.5, 0, 0.5). The least direct gap lies at the zone-boundary point k = (0.5, 0.5, 0). Here k is in the reciprocal axes of the conventional cell."]}, "run_times": {"relaxation_and_ground_state": ["The learned potential PET-MAD, first guess at the structure, which DFT may not use (79 atoms): 46 s on 4 vCPUs (AMD EPYC).", "r²SCAN+rVV10 single point (79 atoms, 3×3×3 k-mesh, spin-polarised): 19 s on 16 vCPUs (AMD EPYC).", "r²SCAN+rVV10 relaxation, 2 runs (79 atoms): 23 s (54 k-points, 2 steps) and 43 s (3×3×3 k-mesh, 10 steps) on 16 vCPUs (AMD EPYC).", "r²SCAN+rVV10 single point with band energies, 2 runs (79 atoms, 3×3×3 k-mesh, bands at 28 k-points): 25 to 37 s each on 16 vCPUs (AMD EPYC).", "Together these used 42 vCPU-minutes."]}}